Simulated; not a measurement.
{"material": "amorphous Ge₁₆Ag₁₃Te₇₁", "family": "selector and phase-change alloys", "design": {"base": "Te", "second": "Ge", "second_percent": 16, "third": "Ag", "third_percent": 13, "fourth": null, "fourth_percent": 0}, "nominal_atomic_percent": {"Ag": 13.0, "Ge": 16.0, "Te": 71.0}, "method": "One cell of this glass, which learned potentials quenched from the melt and DFT then relaxed. One cell's values scatter about the glass's. The melts were cooled under a load, which was chosen to bring six trial glasses near their measured densities. So fast a quench leaves more disorder than a real glass has, and the composition may really crystallise or unmix. VASP then calculated the cells in r²SCAN+rVV10 at one k-point, without spin. A cell counts as relaxed if no force is over 0.15 eV/Å. A learned potential proposes how the ions follow a strain or a field, and directions in which it slides are pinned. That can leave one cell's modulus a fifth too high. The moduli are Voigt's averages, an upper bound. Neighbours are counted within 0.4 Å of the sum of their covalent radii but not across four-membered rings, and their means are over the atoms. The mean bond length averages each kind of bond's median. The formation energy is from the elements' crystals and molecules, whose runs had their own cutoff and k-meshes, with no correction. The electrons' responses are plain r²SCAN's. The spectrum is of independent electrons on a finer mesh, with the empty bands raised by HSE06's shift. Tauc's line is fitted where α is 100,000 to 400,000 per cm. The index is at 1550 nm, from that spectrum alone. The index leaves out the defects' absorption, below the Tauc gap or under 0.25 eV in r²SCAN. A nearly gapless cell's index can be a fifth from the others'.", "check_against_measurements": {"summary": "Against measurements on chalcogenide films and glasses, this method's mean error, and its root-mean-square error in a change, were: density 3% low and 4% (32 cases, and 1 with no value); Young's modulus 14% low and 20% (32 cases); index 7% high and 11% (18 cases); dielectric constant κ 4% high and 24% (8 cases, and 2 with no value); Tauc gap 22% low and 29% (27 cases). Over amorphous materials of all sorts, they were 1% high and 2% for 50 bond lengths, and 1% high and 13% for 53 coordination numbers. Between like materials the Tauc gap did no better than predicting no change. There were too few cases to judge dielectric constant κ. No formation energy or thermal conductivity was compared.", "properties": {"density": {"bar": "met", "least_change_taken_as_resolved": "10%"}, "Young's modulus": {"bar": "missed, with an error in a change of 20%, against a bar of 13% and 44% for predicting no change", "least_change_taken_as_resolved": "22%"}, "refractive index": {"bar": "missed, with an error in a change of 11%, against a bar of 3.5% and 22% for predicting no change", "least_change_taken_as_resolved": "13%"}, "mean bond length": {"bar": "missed, with an error in a change of 2.7% among films, against a bar of 2% and 22% for predicting no change", "least_change_taken_as_resolved": "4%"}, "mean coordination number": {"bar": "missed, with an error in a change of 13% (15% among films), against a bar of 10% and 69% for predicting no change", "least_change_taken_as_resolved": "17%"}}, "failed": {"Tauc gap, between like materials": "an error in a change of 29%, against a bar of 9% and 24% for predicting no change"}}, "atoms_in_the_cell": {"Ag": 12, "Ge": 16, "Te": 69}, "density_g_per_cm3": 6.194, "youngs_modulus_gpa": 33.875, "mean_coordination": 3.196, "mean_bond_length_angstrom": 2.799, "formation_energy_ev_per_atom": 0.048, "refractive_index": 5.136, "bulk_modulus_gpa": 23.846, "shear_modulus_gpa": 13.408, "hse06_gap_between_levels_at_gamma_ev": 0.319, "failures": ["It gave no response to a field. Its gap in r²SCAN is under 0.25 eV, which is too narrow for a finite field."], "structure_from_the_learned_potential": {"cubic_cell_side_angstrom": 14.275, "positions_angstrom": {"Ag": [[1.528, 9.849, 3.673], [11.41, 0.477, 11.091], [7.644, 1.214, 3.012], [14.075, 10.757, 7.725], [2.086, 9.602, 0.865], [2.983, 11.382, 11.585], [7.971, 7.294, 14.164], [0.495, 2.629, 13.654], [0.85, 1.949, 8.401], [13.334, 6.739, 11.66], [7.187, 13.246, 13.286], [7.602, 7.303, 8.393]], "Ge": [[5.283, 11.065, 10.227], [12.552, 8.602, 1.448], [6.164, 2.388, 11.919], [4.412, 9.151, 6.771], [2.58, 5.491, 5.085], [6.335, 8.944, 13.137], [12.583, 12.966, 3.317], [2.859, 5.816, 0.091], [12.74, 14.045, 1.009], [4.922, 1.579, 9.928], [10.001, 0.391, 6.213], [9.97, 4.447, 3.275], [10.049, 4.151, 11.937], [10.76, 9.401, 9.173], [6.31, 13.072, 5.259], [2.595, 7.418, 12.324]], "Te": [[13.923, 10.779, 1.674], [4.75, 8.276, 11.076], [11.04, 5.949, 10.029], [4.634, 1.97, 13.932], [5.727, 5.739, 0.597], [1.184, 9.56, 12.533], [2.549, 7.371, 2.577], [4.407, 12.753, 13.516], [4.978, 6.651, 6.341], [0.82, 14.073, 3.884], [10.001, 2.006, 14.258], [0.615, 14.061, 13.746], [8.511, 3.045, 9.103], [2.69, 3.454, 7.016], [13.265, 3.883, 9.164], [4.504, 3.812, 3.465], [13.832, 8.227, 4.898], [9.16, 10.003, 0.373], [1.452, 5.807, 10.569], [5.32, 5.837, 9.369], [12.352, 11.124, 11.957], [12.589, 2.889, 11.768], [8.825, 6.908, 3.756], [5.222, 13.965, 3.028], [12.122, 10.34, 5.79], [6.199, 13.708, 9.124], [5.429, 3.27, 7.935], [9.628, 13.493, 2.834], [6.756, 4.907, 11.817], [4.48, 10.327, 4.401], [9.17, 8.025, 10.743], [13.549, 6.292, 2.359], [4.788, 10.281, 0.624], [11.006, 13.225, 13.443], [2.497, 13.479, 1.505], [7.597, 12.104, 1.487], [2.879, 3.752, 12.35], [1.494, 11.902, 5.526], [0.04, 5.491, 14.07], [2.414, 1.096, 10.536], [2.329, 3.353, 1.746], [11.557, 8.248, 13.284], [11.532, 1.322, 4.309], [13.383, 0.231, 7.151], [7.286, 10.673, 4.761], [0.46, 6.709, 7.051], [10.295, 5.865, 14.192], [13.238, 9.028, 9.863], [3.956, 1.56, 5.012], [2.116, 12.801, 9.416], [10.132, 8.539, 6.781], [7.525, 10.906, 11.711], [4.336, 12.996, 7.028], [6.544, 9.963, 8.076], [10.448, 12.034, 9.534], [12.424, 2.418, 1.379], [5.352, 7.558, 2.727], [7.854, 4.439, 5.048], [0.443, 3.672, 4.073], [8.246, 0.878, 11.67], [11.018, 1.536, 8.338], [7.537, 1.094, 5.834], [12.961, 4.658, 6.179], [8.104, 3.435, 1.487], [10.38, 9.363, 2.785], [9.723, 12.121, 6.677], [9.261, 5.207, 7.461], [2.247, 9.346, 8.134], [13.515, 12.909, 9.505]]}}, "structure_relaxed_by_dft": {"cubic_cell_side_angstrom": 14.453, "positions_angstrom": {"Ag": [[1.353, 10.002, 3.658], [11.495, 0.671, 11.139], [8.267, 1.156, 2.92], [14.178, 10.835, 7.977], [2.108, 9.827, 0.882], [3.026, 11.816, 11.831], [8.12, 7.481, 0.033], [0.639, 2.692, 13.695], [0.875, 2.077, 8.394], [13.477, 6.74, 12.044], [7.539, 13.262, 13.347], [7.611, 7.348, 8.682]], "Ge": [[5.114, 10.774, 10.46], [12.719, 8.566, 1.644], [6.28, 2.329, 11.97], [4.332, 9.334, 6.876], [2.701, 5.539, 5.174], [6.418, 9.054, 13.392], [12.873, 13.082, 3.125], [2.737, 5.853, 0.129], [12.914, 14.23, 0.813], [5.044, 1.588, 9.943], [10.192, 0.268, 6.348], [9.904, 4.484, 3.449], [10.085, 4.169, 12.116], [10.846, 9.529, 9.369], [6.494, 13.348, 5.246], [2.495, 7.586, 12.556]], "Te": [[13.994, 10.9, 1.531], [4.803, 8.154, 11.413], [11.068, 6.023, 10.36], [4.701, 1.929, 13.95], [5.698, 6.017, 0.471], [1.306, 9.868, 12.697], [2.489, 7.557, 2.575], [4.629, 13.156, 13.634], [4.864, 6.804, 6.497], [0.891, 14.221, 3.821], [9.666, 1.607, 0.338], [0.738, 14.37, 13.9], [8.68, 3.074, 9.171], [2.85, 3.489, 7.045], [13.558, 3.958, 9.393], [4.678, 4.015, 3.41], [13.847, 8.417, 4.98], [9.427, 10.168, 0.32], [1.309, 5.931, 10.756], [5.394, 5.763, 9.54], [12.503, 11.172, 12.038], [12.788, 2.994, 11.96], [8.848, 7.009, 3.823], [5.522, 14.232, 2.948], [12.248, 10.636, 5.993], [6.231, 13.845, 9.142], [5.619, 3.327, 7.957], [9.924, 13.351, 2.946], [6.96, 4.855, 11.9], [4.502, 10.513, 4.499], [9.214, 8.147, 10.971], [13.709, 6.163, 2.693], [4.869, 10.537, 0.521], [11.179, 13.482, 13.392], [2.644, 13.712, 1.503], [7.773, 12.221, 1.421], [2.837, 3.937, 12.347], [1.326, 12.046, 5.522], [14.417, 5.372, 0.066], [2.501, 1.203, 10.493], [2.441, 3.464, 1.72], [11.742, 8.198, 13.617], [11.699, 1.205, 4.412], [13.64, 0.2, 7.252], [7.268, 10.826, 4.84], [0.493, 6.725, 7.003], [10.347, 5.855, 0.0], [13.316, 9.064, 10.055], [4.194, 1.684, 4.91], [2.23, 13.009, 9.488], [10.392, 8.7, 6.93], [7.535, 10.896, 11.734], [4.46, 13.297, 6.958], [6.491, 9.981, 8.268], [10.663, 12.149, 9.766], [12.187, 2.356, 1.22], [5.276, 7.781, 2.646], [7.845, 4.67, 5.307], [0.498, 3.666, 4.02], [8.308, 0.739, 11.567], [11.274, 1.565, 8.359], [7.814, 1.191, 5.748], [13.195, 4.644, 6.183], [8.008, 3.595, 1.602], [10.416, 9.413, 2.81], [9.637, 12.248, 6.937], [9.44, 5.359, 7.677], [2.133, 9.43, 8.2], [13.871, 13.085, 9.666]]}}, "run_times": ["melt and quench on the learned potential PET-MAD-S 1.6 (with VASP's single points, to correct its pressure), 6 runs (97 to 103 atoms): 4,667 to 5,150 s each on 4 vCPUs (AMD EPYC).", "r²SCAN+rVV10 relaxation in VASP, 6 runs (97 to 103 atoms): 595 to 1,476 s each on 16 vCPUs (AMD EPYC, Intel Xeon).", "r²SCAN response to a field in VASP, with no result, 3 runs: 94 to 268 s each on 16 vCPUs (Intel Xeon).", "r²SCAN+rVV10 elastic constants in VASP, 6 runs (97 to 103 atoms): 721 to 2,863 s each on 16 vCPUs (AMD EPYC, Intel Xeon).", "HSE06 levels in VASP, 4 runs (97 to 103 atoms): 231 to 299 s each on 16 vCPUs (AMD EPYC, Intel Xeon).", "r²SCAN optical spectrum in VASP, 4 runs (97 to 103 atoms): 450 to 691 s each on 16 vCPUs (AMD EPYC, Intel Xeon).", "r²SCAN response to a field in VASP (97 atoms): 4,845 s on 16 vCPUs (AMD EPYC).", "r²SCAN+rVV10 force constants in VASP (97 atoms): 442 s on 16 vCPUs (Intel Xeon)."]}